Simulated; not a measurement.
{"formula": "Ca2Pb", "space_group": "Pnma", "property": "self-trapping of a carrier as a small polaron", "of": {"carrier": "hole"}, "method": {"name": "r²SCAN supercell at one k-point, searched from several distortions in PBEsol, with the carrier's self-interaction avoided by taking its energy from an orbital of the distorted, neutral cell and its forces from a run with a twentieth of it", "program": "VASP 6.6.1, with our DFT code for the permittivities", "known_error": "In 34 cases in oxides and halides, of which only three were free holes, it agreed with measurement on whether a carrier traps itself."}, "notes": ["The supercell has 48 atoms, and its images lie 12.5 Å apart. In that cell, at one mean-value k-point, away from Γ, VASP relaxed three starting distortions with PBEsol, in which none bound the hole, and then the likeliest of them with r²SCAN. In r²SCAN, at that k-point, the undistorted cell's highest filled orbital is 63% on Pb and 37% on Ca, counting only what lies within spheres about the atoms.", "A starting distortion around a single atom was calculated for Pb and Ca.", "The values leave out spin–orbit coupling.", "The remaining notes are on the crystal's structure and ground state.", "The ground state's two gaps alone don't show whether spin–orbit coupling has inverted the bands.", "Without spin–orbit coupling, the gap in r²SCAN of a compound of Pb, Bi or Po can be far wider than the real one, as it is in PbTe and Bi₂Te₃.", "With spin–orbit coupling a gap in r²SCAN is usually too narrow, unless the bands are inverted, so it needn't be nearer the real one than the gap without."], "structure": {"cell": {"a": 7.991, "b": 5.111, "c": 9.581}, "sites": [["Ca", "4c", 0.021, 0.25, 0.184], ["Ca", "4c", 0.1575, 0.25, 0.5717], ["Pb", "4c", 0.2507, 0.25, 0.8928]], "relaxed_in": "r²SCAN", "starting_structure": "a calculated one from the Materials Project"}, "values": {"trapping_energy_eV": 0.0}, "ground_state": {"method": "r²SCAN", "program": "our DFT code", "energy_above_hull_meV_per_atom": 0, "magnetic_order": "none"}, "notes_on_the_results": {"notes": ["No self-trapped hole was found. From the likeliest starting structure it spread too far to count as localised in both functionals, even when the forces that it exerts on the atoms were artificially increased. So the trapping energy is given as 0. A large polaron, wider than the cell, isn't ruled out."]}, "run_times": {"this_property": ["Our DFT code, r²SCAN single point (12 atoms, 24 k-points): 11 s on 4 vCPUs (AMD EPYC).", "Our DFT code, r²SCAN DFPT permittivity and Born charges with their ground state (12 atoms, 45 k-points): 4.2 min on 16 vCPUs (AMD EPYC).", "Our DFT code, r²SCAN DFPT Γ-point phonons with their ground state (12 atoms, 45 k-points): 14 min on 16 vCPUs (AMD EPYC)."]}}